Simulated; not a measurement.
{"formula": "MgCoSn", "space_group": "Pnma", "property": "Mössbauer parameters", "of": {"nucleus": "119Sn"}, "method": {"name": "r²SCAN", "program": "dft", "known_error": "In our tests its isomer shifts missed 27 measured ones by 0.12 mm/s on average, and its splittings were typically a quarter off, and too large for tin(II)."}, "notes": ["The parameters are for atoms at rest. Velocities are for the γ ray of 23.87 keV. The splitting has the sign of eQVzz, for the excited level's tabulated quadrupole moment Q of −132 mb (Stone, IAEA, INDC(NDS)-0833, 2021).", "The hyperfine field rests on the calculated magnetic order, leaves out its orbital and dipolar parts, and isn't given as a value. At Sb in Pd₂MnSb it was 15% too large (Phys. Rev. C 13, OSTI 7362589).", "The isomer shift is against CaSnO₃ or SnO₂, from the density at the nucleus by a straight line that is fitted to the measured shifts of 27 sites. How well it ranks similar crystals hasn't been tested.", "Spin–orbit coupling is left out, which can move the gradients at and beside Sn. In our tests it moved some heavy elements' by next to nothing, and Bi's in Bi₂Se₃ by over half.", "The gradients are those of the magnetic state, whose order, uneven filling of the orbitals or slight distortion can give a site a gradient or an asymmetry that the structure's symmetry forbids.", "The remaining notes are on the crystal's structure and ground state.", "r²SCAN puts the magnetic metals Cr, Fe and Co too low in energy beside many of their compounds, so one that has been made can seem unstable, most of all where that element is among its competing phases. r²SCAN puts grey tin, the reference for Sn, about 0.1 eV per atom too far below white tin, the metal (against the real difference in Mehl et al., arXiv:2010.07168). So a metal's formation energy can be about 0.1 eV too high for each Sn atom, as our fit to measured intermetallics also finds, with a wide scatter. That changes its energy above the hull only where elemental Sn is a competing phase.", "r²SCAN can give a metal moments that are too large, or that the real one lacks, and can choose the wrong order."], "caution": "The crystal's structure or ground state is in some doubt; see the notes after the results.", "values": {"sites": {"Sn": {"isomer_shift_mm_per_s": 1.72, "quadrupole_splitting_mm_per_s": -1.76, "Vzz_1e21_V_per_m2": 20.1, "asymmetry": 0.59, "Vzz_axis": "at 79° to its shortest bond (to Co)", "contact_hyperfine_field_T": null}}}, "structure": {"cell": {"a": 8.445, "b": 4.308, "c": 6.147}, "sites": [["Mg", "4c", 0.1127, 0.25, 0.2108], ["Co", "4c", 0.3922, 0.25, 0.9811], ["Sn", "4c", 0.1565, 0.25, 0.7131]], "relaxed_in": "r²SCAN", "starting_structure": "a calculated one from the Open Quantum Materials Database"}, "ground_state": {"method": "r²SCAN", "program": "dft", "energy_above_hull_meV_per_atom": 87, "magnetic_order": "antiferromagnetic"}, "notes_on_the_results": {"notes": ["At Sn the calculation gives a contact hyperfine field of size 4.3 T.", "By Löwdin's projections, Sn's valence shell holds 1.60 s and 3.55 p electrons, of which the p orbital along the axis of Vzz holds 1.09 electrons, and the two across it 1.23 each on average. These counts move charge from anions to cations, so they compare only between sites with like neighbours, and to about 0.03 electron. In our tests an imbalance of under 0.2 electron followed the gradient poorly. In a few test crystals an s electron was worth about +3.6 mm/s of shift, and a p electron −0.4.", "The remaining notes are on the crystal's structure and ground state.", "In its magnetic order, a distortion shifts atoms by up to 0.06 Å, which is averaged out in the structure that is given."]}, "run_times": {"this_property": ["r²SCAN single point with electric field gradients, 2 runs (24 atoms, spin-polarised): 93 s (192 k-points) and 2.4 min (432 k-points) on 16 vCPUs (AMD EPYC).", "r²SCAN single point (24 atoms, 192 k-points, spin-polarised): 1.9 min on 16 vCPUs (AMD EPYC).", "Together these used 94 vCPU-minutes."]}}